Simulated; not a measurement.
{"film": "amorphous InGaZnO₄ of low density (4.75 g/cm³)", "defect": "one N in place of an O", "series": "N atoms in place of O in amorphous InGaZnO₄ of low density (4.75 g/cm³), from site to site", "method": "Plane-wave PAW DFT in our DFT code, at the one k-point (¼, ¼, ¼) and at the film's own fixed lattice. r²SCAN found the structures, with the middle of a smooth cutoff at 330 eV in the searches and then at 540 eV. HSE06, DD-PBE0 and HISS are single points at those structures, at 510 eV. DD-PBE0 has 1/ε∞ = 0.337 of exact exchange, by the film's calculated ε∞, and HISS is a double range-separated hybrid. An even number of electrons was relaxed without spin, and then tested for a lower magnetic state in r²SCAN, but not in the hybrids. \"HSE06, relaxed\" is no single point, but has each structure converged again in HSE06. At each charge DFT relaxed starting structures about the site. Where a first round of those gave a form of the wanted sort, with an even number of electrons, a learned potential proposed more. The lowest form of that sort was taken, which needn't be the lowest in the cell. Where hops were searched, it then settled, step by step, into any lower minimum that it reaches with its charge kept, either over less than 0.2 eV or, if that minimum is no hop away, by a way no higher than its lowest hop. The film wasn't annealed about it. At −1 it's the ion N³⁻ at the chosen O's site, or within 2.5 Å of it. At 0 that N has one hole, and at +1 it's bonded to a neighbouring O, wherever the two then lie. A lone N with two holes, or one that is bonded to several O, wasn't searched. A single hole counts as trapped if two atoms have at least 0.45 of its spin in r²SCAN, by Hirshfeld's moments. r²SCAN tends to spread a hole, and to distort the film too little about it. It may find none where a hybrid would, and the hybrids' single points may bind one too weakly. That, or a missed form, would make the correlation energy U too low. A formation energy has the Fermi level at the same method's conduction edge, counts N from ½N₂ and O from ½O₂ at rest, and has Kumagai and Oba's correction for a charge's images. A level (q/q′) is the Fermi level at which those charges' lowest forms tie. Unless they say otherwise, levels are counted from the same method's conduction edge in the perfect cell, with its atoms at rest, so a positive one is in the band. The valence edge is that cell's highest filled level, and a level under it means that the holes would rather be in the band. Two charges' forms may lie at different places, and what is calculated from both then includes the energy of that move. The edges are from a 2×2×2 mesh through Γ. Electrons that spread over more than a quarter of the atoms are the band's, and give no value. Atoms' charges and spins, lengths and harmonic wavenumbers are r²SCAN's, the last with all but the defect's own atoms held. A free energy adds the ideal gases, those atoms' modes and an O₂'s spin states, less the chosen O's three modes for each O of the film that those atoms include or replace, and no other change in the film's vibrations or edges. To see whether the glass itself had relaxed, each of r²SCAN's forms was undone and relaxed, which can miss a gain. A form one hop away wasn't, and may include one. It's the end of a hop that was recorded, and others may end lower. In, Ga and Zn count as bonded to O, F or N within 2.65, 2.35 and 2.5 Å, and to Cl within 0.35 more. Two anions are bonded within 2.1 Å, or 2.3 with Cl. A metal's count of O leaves out an added O₂. Its bond to O is broken or made if it passes that length by 0.15 Å on both sides. Coordinates are in Å from the middle of the defect's anions, or from the O that has most of a lone hole, as are a form's distances to the chosen site and to other forms. The film's change leaves out any atom that is added or taken out, with its bonds.", "film's_making": "The film is modelled by 8 cubic, periodic and stoichiometric cells of 168 atoms, with no surface and no hydrogen of their own. A learned potential cooled each from a melt, at 10 K/ps from 1,900 to 700 K, in a swollen box that it then released, which left it less dense, with wider voids. r²SCAN relaxed the cells to zero pressure, though a cube keeps a shear stress of about 1 GPa, and aged them: it put a vacancy (neutral, and +2) or a proton at each O, or a hydride beside each metal atom, relaxed, undid that and relaxed again, and kept any form that was over 0.04 eV lower with no O–O or metal–metal bond. A wider search can still find lower ones. A sputtered or ALD film isn't made so, and its structure may differ.", "known_errors": "At 30 sites of ten such defects in three compositions, r²SCAN's search was repeated with up to twice the starts and other random shakes. Of their 55 forms, 51 kept their energy within 0.05 eV. The other four differed by 0.3 to 0.5 eV (20 to 35% of r²SCAN's mean gap), two each way, so a search can miss a lower form. In cells four times as large, relaxed again in r²SCAN at the lower cutoff and with no new search, 55 formation energies moved by 0.13 eV, and 39 levels by 0.12 (root mean squares; both about 9% of that gap). Those of charged added O, of two holes and of two trapped electrons moved by up to 0.5. At the same structures, 16 r²SCAN levels differed in VASP by 0.04 eV, and 47 formation energies by 0.08 (root mean squares; 3 and 6% of that gap). From each method's conduction edge, 27 two-electron levels of added O, and of N, F or Cl in an O's place, lay on average 0.60 eV higher in r²SCAN than in the RPA with G₀W₀'s edge, and 0.42 higher in HSE06 (20 and 14% of G₀W₀'s gap). DD-PBE0's and HISS's differed from the RPA's by 2 and 4% of it (root mean squares).", "lab_check": "No energy or level of this defect in an amorphous film was compared with a measurement, so those and their trends with composition are unchecked. In crystals, the enthalpies of making Zn₃N₂, GaN and InN from their metals' oxides and N₂, with O₂ given off, were compared with measured ones, at 298 K and with r²SCAN's harmonic modes. HSE06's were 8% too low (0.39 eV for each N; a root mean square), which misses our bar of 0.2 eV, DD-PBE0's 8%, r²SCAN's 6% and HISS's 3%. HSE06's changes between metals were off by 22% of the measured changes, within our bar of 50%. In crystalline ZnO, the (0/−1) level's depth under the conduction edge was compared with a measured optical threshold. HSE06's was 45% too shallow (0.95 eV), which misses our bar of 0.3 eV, r²SCAN's 72%, DD-PBE0's 30% and HISS's 27%, though a threshold can overstate a level's depth. There HSE06 puts most of the neutral form's hole on N, as is observed. The level's change between oxides is unchecked. HSE06's gap of amorphous InGaZnO₄ is 21% under measured ones, and DD-PBE0's and HISS's are 8 to 9% over.", "cell": {"atoms": "In24 Ga24 Zn24 O96", "side_Å": 13.65, "film's_density_g/cm³": 4.75}, "site": "cell 3, site 133 (Ga2Zn), an O that was chosen at random, apart from its cell's others", "that_O_in_the_perfect_film": {"its_metals_(and_how_many_O_each_has)": "Ga at 1.83 Å (4 O), Ga at 1.85 Å (4 O), Zn at 1.90 Å (3 O)", "Bader_charge_e": -1.31, "electron's_potential_energy_over_the_mean_at_O_eV": 0.28, "atoms_within_3.5_Å_of_it_xyz": "O 0.00 0.00 0.00; Ga 0.31 1.24 1.32; Ga -1.14 -1.34 0.58; Zn 1.31 -0.82 -1.10; O -1.28 2.09 1.43; O 0.06 -2.73 0.85; O 0.71 0.20 2.84; O 0.25 -1.92 -2.24; O -1.99 -0.73 2.09; O -2.38 -1.61 -0.78; O 1.80 2.24 0.87; O 3.01 -0.17 -0.86"}, "cell's_gap_eV": {"r²SCAN": 1.5, "HSE06": 2.6, "DD-PBE0": 4.14, "HISS": 3.46, "HSE06, relaxed": 2.64}, "calculated_static_permittivity_in_the_correction": 8.0, "charges": [{"charge": "+1", "starting_structures": "31", "it_is": "N bonded to an O", "bonds": ["O–N at 1.546 Å"], "its_anions": [{"atom": "O", "its_metals_(and_how_many_O_each_has)": "Ga at 1.92 Å (4 O), Ga at 1.96 Å (4 O), Zn at 2.41 Å (3 O)", "Bader_charge_e": -0.94}, {"atom": "N", "its_metals_(and_how_many_O_each_has)": "Zn at 1.88 Å (3 O), Ga at 2.00 Å (3 O), In at 2.32 Å (5 O)", "Bader_charge_e": -0.87}], "from_the_chosen_site_Å": 2.4, "film's_change": {"furthest_move": "O by 2.10 Å", "move_over_0.5_Å": "3 O, 1 Zn, 2 Ga and 1 In", "bonds_broken": "1 In–O", "bonds_made": "1 In–O, 1 Ga–O and 1 Zn–O"}, "atoms_within_3.5_Å_xyz": "O -0.10 0.07 -0.76; N 0.10 -0.07 0.76; Zn 1.75 0.80 0.59; Ga 1.20 -1.15 -1.57; Ga -1.93 -0.14 -1.29; Ga -1.65 0.28 1.68; In -0.06 -2.33 1.26; O -2.70 0.61 0.17; O 0.60 -2.63 -0.76; O 2.76 -0.48 -0.86; O -1.92 -1.50 2.08; O -2.18 -1.87 -1.84", "its_own_atoms'_wavenumbers_cm⁻¹": [754, 700, 561, 441, 360, 283], "formation_energy_eV": {"r²SCAN": 5.91, "HSE06": 6.15, "DD-PBE0": 6.9, "HISS": 6.82, "HSE06, relaxed": 6.17}, "of_which_the_images'_correction_in_r²SCAN_eV": 0.14, "to_add_for_a_free_energy_eV": {"against": "1 bar of N₂ and 0.2 bar of O₂"}}, {"charge": "0", "starting_structures": "6, of which 1 shared their charge with a band, or had no bond to hold it", "its_anions": [{"atom": "N", "its_metals_(and_how_many_O_each_has)": "Ga at 1.92 Å (3 O), Ga at 1.92 Å (3 O), Zn at 1.93 Å (3 O)", "Bader_charge_e": -1.17, "spin": 0.78}], "atoms_with_at_least_0.1_of_the_hole's_spin": [{"atom": "N", "its_metals_(and_how_many_O_each_has)": "Ga at 1.92 Å (3 O), Ga at 1.92 Å (3 O), Zn at 1.93 Å (3 O)", "Bader_charge_e": -1.17, "spin": 0.78, "is_the_defect's_own_atom": true}], "from_the_chosen_site_Å": 0.69, "film's_change": {"furthest_move": "O by 1.39 Å", "move_over_0.5_Å": "1 O and 1 In", "bonds_broken": "1 In–O and 1 Zn–O", "bonds_made": "1 In–O and 1 Zn–O"}, "atoms_within_3.5_Å_xyz": "N 0.00 0.00 0.00; Ga -1.61 -0.98 0.33; Ga 0.08 1.66 0.96; Zn 1.26 -0.50 -1.38; O 0.46 0.86 2.63; O -2.34 -0.15 1.81; O 0.03 -1.31 -2.66; O -2.63 -0.87 -1.23; O -1.49 2.57 0.89; O 2.85 0.44 -1.21; O -1.41 -2.76 0.71; O 1.54 2.74 0.52", "formation_energy_eV": {"r²SCAN": 4.62, "HSE06": 4.71, "DD-PBE0": 4.74, "HISS": 4.79, "HSE06, relaxed": 4.69}}, {"charge": "−1", "starting_structures": "24", "it_is": "a nitride ion", "its_anions": [{"atom": "N", "its_metals_(and_how_many_O_each_has)": "Ga at 1.84 Å (3 O), Zn at 1.85 Å (2 O), Ga at 1.86 Å (3 O)", "Bader_charge_e": -1.61}], "from_the_chosen_site_Å": 0.96, "film's_change": {"furthest_move": "O by 1.49 Å", "move_over_0.5_Å": "1 O and 1 In", "bonds_broken": "1 In–O and 1 Zn–O", "bonds_made": "1 In–O"}, "atoms_within_3.5_Å_xyz": "N 0.00 0.00 0.00; Ga -1.65 -0.81 0.15; Zn 0.97 -0.18 -1.57; Ga -0.01 1.68 0.80; O 0.33 1.16 2.61; O -2.48 -0.02 1.63; O 2.69 0.56 -1.48; O -1.61 -2.64 0.52; O -2.73 -0.74 -1.41; O -0.07 -1.10 -2.97; O -1.56 2.69 0.71; O 1.42 2.84 0.34", "its_own_atoms'_wavenumbers_cm⁻¹": [751, 706, 267], "highest_filled_Kohn–Sham_level,_where_it's_over_the_valence_edge_and_lies_at_the_defect,_from_the_conduction_edge_eV": {"r²SCAN": -0.19, "HSE06": -1.02, "DD-PBE0": -2.44, "HISS": -1.72, "HSE06, relaxed": -1.03}, "formation_energy_eV": {"r²SCAN": 4.55, "HSE06": 4.37, "DD-PBE0": 3.89, "HISS": 4.31, "HSE06, relaxed": 4.32}, "of_which_the_images'_correction_in_r²SCAN_eV": 0.15, "to_add_for_a_free_energy_eV": {"against": "1 bar of N₂ and 0.2 bar of O₂", "100 °C": -0.07}}], "between_the_charges'_forms_in_r²SCAN_Å": {"+1 and 0": 2.1, "+1 and −1": 2.1, "0 and −1": 0.3}, "levels_from_the_conduction_edge_eV": {"(+1/−1)": {"r²SCAN": -0.68, "HSE06": -0.89, "DD-PBE0": -1.5, "HISS": -1.25, "HSE06, relaxed": -0.92}, "(+1/0)": {"r²SCAN": -1.29, "HSE06": -1.44, "DD-PBE0": -2.16, "HISS": -2.03, "HSE06, relaxed": -1.48}, "(0/−1)": {"r²SCAN": -0.07, "HSE06": -0.33, "DD-PBE0": -0.84, "HISS": -0.48, "HSE06, relaxed": -0.37}}, "those_levels_over_the_valence_edge_eV": {"(+1/−1)": {"r²SCAN": 0.82, "HSE06": 1.72, "DD-PBE0": 2.64, "HISS": 2.21, "HSE06, relaxed": 1.71}, "(+1/0)": {"r²SCAN": 0.21, "HSE06": 1.16, "DD-PBE0": 1.98, "HISS": 1.43, "HSE06, relaxed": 1.16}, "(0/−1)": {"r²SCAN": 1.43, "HSE06": 2.27, "DD-PBE0": 3.3, "HISS": 2.98, "HSE06, relaxed": 2.27}}, "correlation_energy_U,_the_second_electron's_level_less_the_first's_eV": {"r²SCAN": 1.22, "HSE06": 1.11, "DD-PBE0": 1.32, "HISS": 1.55, "HSE06, relaxed": 1.11}, "stablest_of_these_charges_at_the_conduction_edge,_before_any_hop": {"r²SCAN": "−1", "HSE06": "−1", "DD-PBE0": "−1", "HISS": "−1", "HSE06, relaxed": "−1"}, "those_methods_agree_on_it": true, "formation_energy_of_this_site's_bare_vacancy,_before_any_settling_elsewhere,_by_charge_eV": {"+2": {"r²SCAN": 4.13, "HSE06": 4.48, "DD-PBE0": 5.91, "HISS": 5.55, "HSE06, relaxed": 4.5}, "0": {"r²SCAN": 3.84, "HSE06": 3.71, "DD-PBE0": 3.91, "HISS": 4.16, "HSE06, relaxed": 3.71}}, "energy_of_filling_it_from_½N₂,_with_electrons_at_the_conduction_edge_eV": {"from charge 0 to −1": {"r²SCAN": 0.71, "HSE06": 0.66, "DD-PBE0": -0.02, "HISS": 0.15, "HSE06, relaxed": 0.61}, "from charge +2 to −1": {"r²SCAN": 0.42, "HSE06": -0.1, "DD-PBE0": -2.02, "HISS": -1.24, "HSE06, relaxed": -0.18}}, "notes": ["At charge +1, the film doesn't go back once the defect is undone, but in r²SCAN stays 0.13 eV over where it began.", "At charge −1, in r²SCAN, the highest filled level lies over the conduction edge or within 0.3 eV of it, so in a larger cell the band may take its electrons."], "note_on_the_runs": "A run of rough relaxations has up to four, with the time of all and the steps of the longest.", "run_times": ["rough r²SCAN relaxations of a search, in our DFT code, 42 runs (168 atoms): 94 to 2,351 s each on 4 vCPUs (AMD EPYC, Intel Xeon).", "relaxations with a learned potential, and not DFT, 2 runs (168 atoms): 6 s each on one shared H100.", "r²SCAN relaxation and single point, in our DFT code, 5 runs (168 atoms): 198 to 928 s each on 8 vCPUs (AMD EPYC, Intel Xeon).", "single points in HSE06, DD-PBE0, HISS, with the search for lower states, in our DFT code, 3 runs (168 atoms): 44 to 114 s each on one H100.", "HSE06 relaxation and single point, in our DFT code, 3 runs (168 atoms): 25 to 62 s each on one H100.", "r²SCAN force constants by finite differences, in our DFT code, 3 runs (168 atoms): 223 to 972 s each on 8 vCPUs (AMD EPYC, Intel Xeon).", "the molecule N₂ in each method, with its modes, in our DFT code (2 atoms): 230 s on 8 vCPUs (AMD EPYC).", "the molecule O₂ in each method, in our DFT code (2 atoms): 75 s on one H200.", "rough r²SCAN relaxations of a search, in our DFT code (168 atoms): 65 s on 8 vCPUs (AMD EPYC).", "single points in HSE06, DD-PBE0, HISS, with the search for lower states, in our DFT code (168 atoms): 40 s on one H200.", "HSE06 relaxation and single point, in our DFT code (168 atoms): 25 s on one H200.", "single points in r²SCAN, HSE06, DD-PBE0, HISS, with the search for lower states, in our DFT code (168 atoms): 146 s on one H200.", "single points in HSE06, with the search for lower states, in our DFT code (168 atoms): 39 s on one H200."]}